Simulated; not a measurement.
{"step": "CH3CH(CH2)CH3* → CH3CH(CH)CH3* + H*", "abbreviations": {"CH3CH(CH2)CH3": "isobutyl, C4H9"}, "face": "NiAl(110)", "about": "Part of a network of reactions for the thermal atomic layer deposition of NiAl on itself. The slab was cut from the crystal at rev-vdW-DF2's lattice (a = 2.881 Å), and is 6.2 Å thick, with its lowest 50% of atoms held and Al and Ni outermost. In rev-vdW-DF2 it had the lowest surface energy of 8 endings of 5 low-index faces that aren't polar, each in its smallest cell, at chemical potentials midway between those of the film's equilibria with its two neighbouring solids. In rev-vdW-DF2's tests of this slab with Cl, CO and an adatom, a finer k-mesh than the energies' moved an energy of adsorption by up to 0.02 eV (1.2%), a wider cell (where the site was the same) by 0.01 eV (1.1%), and more held layers by 0.04 eV (2.9%), where the percentages are of those energies' mean size.", "method": "Plane-wave PAW DFT in our DFT code. rev-vdW-DF2 made the structures and vibrations, from starts that learned potentials proposed, and r²SCAN+rVV10, optB88-vdW and RPBE are single points on those structures. optB88-vdW is close kin to rev-vdW-DF2, so their agreement shows little, and RPBE has no dispersion, so it binds large fragments too weakly. A star marks what is adsorbed. Each fragment is alone in its cell on a clean face, where a film that grows is crowded and rough. Energies are electronic, with no zero-point energy unless they say so. The slab is Al32Ni32, with its lowest 32 atoms held, in a cell of 0.94 nm² by 25 Å, with a dipole correction. Its k-mesh is 2×2 shifted for structures and 3×3 for energies, which are extrapolated from a Gaussian smearing of 0.2 eV. Each energy had a search for lower electronic states. rev-vdW-DF2's also tested for a magnet, and the other methods have spin only where it found one. Wavenumbers are with the slab held still, so by the reduced mass the stretch of a bond to one of its atoms is too low, by up to about half where that atom is much the lighter. Reactants and products are each at their lowest found, and apart, from runs that aren't among those timed here. Atoms count as bonded within 1.22 times the sum of their covalent radii plus 0.1 Å, and hollows of different stacking aren't told apart.", "search": "The learned potential PET-MAD began 18 scans and 40 guesses with the bonds half made, and refined the lowest, which it also tried at 24 other places. Another learned potential climbed from 32 copies of the lowest tops. DFT tried 4 of the lowest paths, and a lower one may exist. Moves between sites and conformers are taken to be faster than the step. One calculator jumped between all these structures, which is the likely cause of any warning on its trajectory's energy.", "known_errors": ["Against 15 barriers of small molecules on Ru, Rh, Ir and NiAl, derived from measurements (three are those of functionals that match molecular beams, one of them RPBE), the mean absolute error was 0.41 eV (46% of the mean size) in rev-vdW-DF2, 0.50 (55%) in r²SCAN+rVV10, 0.35 (39%) in optB88-vdW and 0.16 (18%) in RPBE. On average rev-vdW-DF2 put the 7 from the gas 0.56 eV (77%) too low, the 5 splittings on the surface 0.29 eV (31%) too low and the 3 recombinations 0.28 eV (22%) too high. In rev-vdW-DF2, 29 differences between them of over 0.2 eV (0.87 on average) were 58% off, and 86% had the right sign. So rev-vdW-DF2 missed our pass mark (0.2 eV and 25%, with differences under 50% off and 85% right in sign). RPBE met it. Trends between faces are barely tested. No measured case had a halogen, a precursor or a large ligand, or was on Mo or a silicide.", "A random 162 steps were searched again on PET-MAD alone, about three times as hard and from another seed. In rev-vdW-DF2 its top was over 0.1 eV lower (about 14% of a typical barrier) in 24, and that much higher in 11. Only 10 of the lower ones were converged saddles that lead to the products, and those were at most 0.5 eV lower.", "As a test of the program alone, VASP made r²SCAN+rVV10 single points on the same structures for 1099 steps of smaller fragments without spin. Its barriers differed from our DFT code's by a mean 0.004 eV (0.6% of their mean size), and by at most 0.03."], "outcome": "The top is a saddle that was converged on DFT's forces, with a negative curvature along its mode. DFT relaxations from its two sides gave the structures before and after it. Those could stop at 0.05 eV/Å, so either may be a shelf and no true minimum.", "top_above_the_reactants_eV": {"rev-vdW-DF2": 0.74, "r²SCAN+rVV10": 0.68, "optB88-vdW": 0.83, "RPBE": 0.9, "range": "0.22 eV, 28% of their mean size (0.15 eV without RPBE)"}, "reaction_energy_eV": {"rev-vdW-DF2": 0.29, "r²SCAN+rVV10": 0.16, "optB88-vdW": 0.38, "RPBE": 0.46, "range": "0.30 eV, 93% of their mean size (0.22 eV without RPBE)", "signs": "agree"}, "rates": {"about": "By transition-state theory, at kT/h over the highest in free energy of the top and the two sides, with no tunnelling, diffusion or count of equivalent paths. Where two fragments meet, a constant is per site, and is to be multiplied by both coverages. The adsorbate's atoms vibrate harmonically on a rigid slab, with imaginary modes and those under 50 cm⁻¹ raised to that, which understates the entropy of what is loosely bound.", "°C": [200, 300, 400], "forward": {"rev-vdW-DF2_zero_point_change_to_the_top_eV": -0.14, "rev-vdW-DF2_prefactor_over_the_top_at_300_°C_per_s": "4.3e+12", "log10_rate_constant_per_s": {"rev-vdW-DF2": [6.2, 7.3, 8.2], "r²SCAN+rVV10": [6.9, 7.9, 8.7], "optB88-vdW": [5.2, 6.6, 7.5], "RPBE": [4.5, 5.9, 7.0], "range": [2.4, 2.0, 1.7], "range_without_RPBE": [1.7, 1.3, 1.2]}}, "backward": {"rev-vdW-DF2_zero_point_change_to_the_top_eV": 0.0, "rev-vdW-DF2_prefactor_over_the_top_at_300_°C_per_s": "1.2e+13", "log10_rate_constant_per_s": {"rev-vdW-DF2": [8.1, 9.0, 9.7], "r²SCAN+rVV10": [7.5, 8.5, 9.2], "optB88-vdW": [8.1, 9.0, 9.7], "RPBE": [8.3, 9.1, 9.8], "range": [0.8, 0.6, 0.6], "range_without_RPBE": [0.6, 0.5, 0.5]}}}, "in_rev-vdW-DF2": {"apart": {"CH3CH(CH2)CH3*": "C to 1 Al and 1 Ni", "CH3CH(CH)CH3*": "C to 1 Al and 2 Ni; H to 1 Ni", "H*": "H to 1 Al and 2 Ni"}, "along_the_path": {"before": {"eV_against_the_top_on_the_structures_mesh": -0.75, "parting_C1–H3_Å": 1.14, "bonded": "C to 1 Al"}, "top": {"eV_against_the_top_on_the_structures_mesh": 0.0, "parting_C1–H3_Å": 1.82, "bonded": "C to 1 Al and 2 Ni; H to 1 Ni"}, "after": {"eV_against_the_top_on_the_structures_mesh": -0.41, "parting_C1–H3_Å": 2.96, "bonded": "C to 1 Al and 2 Ni; H to 1 Ni; H to 1 Al and 2 Ni"}}, "at_the_top": {"bonds_to_the_slab_Å": {"C1–Al(s)": [2.03], "C1–Ni(s)": [2.05, 2.28], "H3–Ni(s)": [1.5]}, "own_bonds_Å": {"C1–C4": 1.54, "C4–C6": 1.53, "C4–C10": 1.54}, "bader_charge_e": -0.9, "bader_charges_e": {"C1": -0.8, "C4": 0.09, "C6": 0.02, "C10": 0.02}, "work_function_eV": {"clean": 4.89, "with_it": 4.37}, "d_band_centre_of_the_bonded_atoms_when_clean_eV": -1.53, "largest_move_of_a_slab_atom_Å": 0.17, "wavenumbers_cm-1": "677i 36 59 75 184 220 241 249 317 370 406 494 547 809 844 903 916 932 1043 1081 1129 1250 1279 1310 1343 1364 1426 1432 1443 1450 1874 2514 2883 2920 2924 2987 2990 3000 3004", "structure_Å": "C1 0.00 0.00 1.38; H2 -0.11 1.11 1.60; H3 -1.81 -0.17 1.30; C4 0.19 -0.62 2.78; H5 0.26 -1.72 2.66; C6 -0.99 -0.31 3.72; H7 -0.80 -0.73 4.72; H8 -1.92 -0.75 3.33; H9 -1.13 0.77 3.82; C10 1.50 -0.11 3.40; H11 1.49 0.99 3.48; H12 2.37 -0.39 2.78; H13 1.64 -0.53 4.40; Al(s) 1.28 -0.76 0.00; Ni(s) 0.39 1.69 -0.11; Ni(s) -1.33 -0.66 -0.03"}}, "run_times": ["a search for a fragment's poses with the learned potential PET-MAD (77 atoms): 407 s on 16 vCPUs (AMD EPYC).", "a search for a step's saddles with the learned potential PET-MAD (77 atoms): 703 s on 16 vCPUs (AMD EPYC).", "rev-vdW-DF2 search for a saddle and its ends in our DFT code, with the learned potential PET-MAD choosing the steps, 2 runs (77 atoms): 452 to 692 s each on 16 vCPUs (AMD EPYC).", "rev-vdW-DF2 relaxation of a slab in our DFT code (64 atoms): 23 s on 16 vCPUs (AMD EPYC).", "rev-vdW-DF2 single point on a slab in our DFT code, with a search for lower electronic states, 3 runs (64 to 77 atoms): 12 to 261 s each on 16 vCPUs (AMD EPYC).", "r²SCAN+rVV10 single point on a slab in our DFT code, with a search for lower electronic states, 2 runs (64 to 77 atoms): 68 to 174 s each on 16 vCPUs (AMD EPYC).", "optB88-vdW single point on a slab in our DFT code, with a search for lower electronic states, 2 runs (64 to 77 atoms): 25 to 47 s each on 16 vCPUs (AMD EPYC).", "RPBE single point on a slab in our DFT code, with a search for lower electronic states, 2 runs (64 to 77 atoms): 17 to 47 s each on 16 vCPUs (AMD EPYC).", "searches for saddles and their ends with a learned potential, and not DFT (77 atoms): 15 s on one shared H100.", "rev-vdW-DF2 force constants of an adsorbate by finite differences in our DFT code, 3 runs (77 atoms): 312 to 440 s each on 16 vCPUs (AMD EPYC)."]}